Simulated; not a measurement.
{"formula": "AgCd2GaS4", "space_group": "I-42m", "property": "point defect", "of": {"defect": "interstitial H"}, "method": {"name": "r²SCAN supercell at one k-point, searched from several starting structures in PBEsol, corrected for its size, and set against HSE06's band edges", "program": "VASP 6.6.1, with our DFT code for the band edges and the permittivity, and pydefect 0.10.1 for the correction", "known_error": "Hydrogen's levels were 0.07 eV from measured ones on average in eight semiconductors; formation energies were 0.5 eV off for Schottky and Frenkel pairs, nearly all in halides, and a like calculation of neutral oxygen vacancies was 0.8 eV off."}, "notes": ["Charges from +1 to −1 were calculated, in a supercell of 48 atoms whose images lie 10.7 Å apart. There, at one mean-value k-point, away from Γ, VASP relaxed eleven defect structures with PBEsol, and then, with r²SCAN, the best at each charge that the defect held. A relaxation stops, often at its first step in the second functional, once it is predicted to gain under 4 meV more in the first or 8 meV in the second, and that gain is counted. One that runs out of steps may have up to 50 meV left. The size correction (after Kumagai and Oba) uses a static permittivity of 9.0 to 9.2 by axis.", "H₂ is taken as no richer than at 1000 K and 1 bar, and all else is at 0 K. Steam and hydrogen's other gaseous compounds are counted only as solids at 0 K, so in a crystal that hydrogen reduces easily the true formation energy is higher.", "Only its likeliest places were calculated, so a lower one may have been missed. Only the nearest neighbours are listed, so longer bonds may be left out.", "The remaining notes are on the crystal's structure and ground state.", "r²SCAN puts Cu's and Ag's filled d levels too high, so such a compound's gap is typically 0.6 to 1.1 eV too narrow, and can close."], "caution": "Some of these results are doubtful; see the notes after them.", "structure": {"cell": {"a": 5.829, "c": 11.036}, "sites": [["Ag", "2a", 0, 0, 0], ["Cd", "4d", 0, 0.5, 0.25], ["Ga", "2b", 0, 0, 0.5], ["S", "8i", 0.2292, 0.2292, 0.3834]], "relaxed_in": "r²SCAN", "starting_structure": "a calculated one from the Alexandria database"}, "values": {"host_band_gap_eV": 2.1, "stable_charges": [1, -1], "transition_levels": [{"charges": "+1/-1", "above_valence_band_eV": 1.93, "below_conduction_band_eV": 0.18}], "formation_energy_with_fermi_level_at_valence_band_top_eV": {"+1": 0.1, "-1": 3.95}, "formation_energy_with_fermi_level_in_mid_gap_eV": 1.15, "growth_for_these_energies": {"favours_the_defect": "most", "chemical_potentials_from_elements_at_0_K_eV": {"H": -0.71}, "in_equilibrium_with": ["H₂ gas at 1000 K and 1 bar"]}}, "ground_state": {"method": "r²SCAN", "program": "our DFT code", "energy_above_hull_meV_per_atom": 1, "magnetic_order": "none"}, "notes_on_the_results": {"notes": ["Aligned by the mean electrostatic potential, HSE06's valence-band top lies 0.46 eV below r²SCAN's, and its conduction-band bottom 0.21 eV above r²SCAN's, whose gap is 1.43 eV with the supercell's settings. Unless it is said below, a deep level stays put while those edges move, so its depth changes by that edge's shift.", "The level (+1/−1) takes more than one electron at once (negative U), and there the charge 0 lies 0.15 eV higher by a hydrogen-like estimate.", "At a charge of +1, it has 1 S at 1.39 Å. At a charge of −1, it has 1 Ga at 1.64 Å.", "Another form of this crystal is 2 meV per atom lower, so this one may be unstable to a distortion that this supercell can't hold."]}, "run_times": {"this_property": ["Our DFT code, r²SCAN single point (8 atoms, 75 k-points): 6 s on 4 vCPUs (AMD EPYC).", "Our DFT code, HSE06 single point with band energies (8 atoms, 75 k-points, bands at 2 k-points): 48 s on 16 vCPUs (AMD EPYC).", "Our DFT code, r²SCAN single point with band energies (8 atoms, 5×5×5 k-mesh, bands at 4 k-points): 8 s on 4 vCPUs (AMD EPYC).", "Our DFT code, r²SCAN DFPT Γ-point phonons, permittivity and Born charges with their ground state (8 atoms, 147 k-points, further k-points of its own for the field's response): 43 s on 16 vCPUs (AMD EPYC).", "pydefect, finite-size charge corrections, 11 runs: 2 s each on 4 vCPUs (AMD EPYC), summing to 22 s.", "Its runs, timed or not, include those on the perfect crystal, and any on an element, but not those behind its hull of competing phases."]}}